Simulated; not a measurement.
{"formula": "Cd4TeSe3", "space_group": "Pmm2", "property": "dielectric response", "method": {"name": "r²SCAN perturbation theory for the field, and r²SCAN+rVV10 finite displacements for the vibrations, at 0 K", "program": "dft", "known_error": "In our tests against measurements, in r²SCAN, electronic permittivities of main-group and closed-shell compounds were typically 4% too high (65 crystals), and static ones under 20 were 4% off (85, mostly measured at room temperature)."}, "notes": ["In our tests on crystals that have gaps under 1.5 eV and no Pb or Bi, the electronic permittivity was up to 40% off.", "The indices and the reflectance, at normal incidence, hold well below the gap and above the vibrations, and the polarisability is by Clausius and Mossotti's relation. A single permittivity is a mean over directions, and the single index and the reflectance follow from the mean electronic permittivity. The principal indices are listed lowest first, and the birefringence is their spread.", "Tensors have x along a and y in the plane of a and b, and a Born tensor is that of the atom at its site's listed position, with a row for each direction of the field. An element's sites are numbered in the structure's order.", "The listed frequencies are harmonic, at Γ and transverse, with each degenerate set given once. Stability away from Γ wasn't calculated.", "The static permittivity is for a cell that keeps its shape, so it leaves out any part from a piezoelectric strain.", "The values leave out spin–orbit coupling.", "The remaining notes are on the crystal's structure and ground state.", "Without spin–orbit coupling, a narrow gap in r²SCAN+rVV10 of a compound of Sb, Te, Hg or Tl can be too wide as well as too narrow.", "With spin–orbit coupling a gap in r²SCAN+rVV10 is usually too narrow, so it needn't be nearer the real one than the gap without."], "caution": "Some of these results are doubtful; see the notes after them.", "values": {"static_permittivity": 10.2, "electronic_permittivity": 6.85, "ionic_permittivity": 3.33, "refractive_index": 2.62, "principal_refractive_indices": [2.614, 2.617, 2.622], "birefringence": 0.008, "reflectance_below_the_gap": 0.2, "electronic_polarisability_Å3_per_formula_unit": 37.7, "static_permittivity_tensor": [[10.2, 0, 0], [0, 10.2, 0], [0, 0, 10.1]], "electronic_permittivity_tensor": [[6.88, 0, 0], [0, 6.85, 0], [0, 0, 6.83]], "born_charges_e": [{"site": "Cd1", "mean": 2.2, "tensor": [[2.17, 0, 0], [0, 2.22, 0], [0, 0, 2.21]]}, {"site": "Cd2", "mean": 2.3, "tensor": [[2.28, 0, 0], [0, 2.34, 0], [0, 0, 2.27]]}, {"site": "Cd3", "mean": 2.24, "tensor": [[2.27, 0, 0], [0, 2.23, -0.05], [0, 0.04, 2.24]]}, {"site": "Te", "mean": -1.99, "tensor": [[-1.95, 0, 0], [0, -1.93, 0], [0, 0, -2.09]]}, {"site": "Se1", "mean": -2.32, "tensor": [[-2.28, 0, 0], [0, -2.33, 0], [0, 0, -2.35]]}, {"site": "Se2", "mean": -2.33, "tensor": [[-2.38, 0, 0], [0, -2.38, -0.09], [0, 0.03, -2.25]]}], "infrared_active_frequencies_cm-1": [33, 37, 39, 52, 55, 104, 105, 137, 147, 148, 152, 165, 168, 168, 177, 178, 180, 188, 188], "permittivity_that_each_adds": [0.0, 0.0, 0.0, 0.01, 0.0, 0.01, 0.0, 0.0, 0.38, 0.39, 0.52, 0.62, 0.71, 0.45, 0.07, 0.1, 0.0, 0.03, 0.02], "other_optical_frequencies_cm-1": [36, 172], "highest_polar_longitudinal_frequency_cm-1": 201}, "structure": {"cell": {"a": 4.391, "b": 8.786, "c": 6.187}, "sites": [["Cd", "1a", 0, 0, 0], ["Cd", "1b", 0, 0.5, 0.038], ["Cd", "2h", 0.5, 0.2616, 0.5377], ["Te", "1c", 0.5, 0, 0.2792], ["Se", "1d", 0.5, 0.5, 0.278], ["Se", "2g", 0, 0.2585, 0.7789]], "relaxed_in": "r²SCAN+rVV10", "starting_structure": "a calculated one from the Materials Project"}, "ground_state": {"method": "r²SCAN+rVV10", "program": "dft", "energy_above_hull_meV_per_atom": 8, "magnetic_order": "none"}, "notes_on_the_results": {"notes": ["The least direct gap is only 0.83 eV in r²SCAN, whose gaps are usually too narrow, so the electronic permittivity and the figures that follow from it may be too large. In our tests r²SCAN's ε∞ was 7% above measurement in GaAs, but 29% in Cu₂O, whose band edge has d states.", "Of the 3.33 that the ions add to the mean permittivity, 0.71 comes from the vibration at 168 cm⁻¹ (kinetic energy 60% Se and 38% Cd), 0.62 from that at 165 cm⁻¹ (75% Se and 24% Cd) and 0.52 from that at 152 cm⁻¹ (48% Te and 48% Cd). The lowest vibration that adds 0.1 or more is at 147 cm⁻¹ (60% Te and 37% Cd), and adds 0.38. The polar vibrations' mean frequency, weighted by what each adds and taken over inverse squares, is 160 cm⁻¹. That leaves out those under 147 cm⁻¹, which together add only 0.03.", "The lowest optical vibration's kinetic energy is 58% Cd, 32% Te and 10% Se, and the highest one's 76% Se and 23% Cd."]}, "run_times": {"this_property": ["r²SCAN+rVV10 finite-difference Γ-point phonons with their ground state (8 atoms, 96 k-points): 3.7 min on 4 vCPUs (Intel Xeon 6975P-C).", "r²SCAN DFPT permittivity and Born charges with their ground state (8 atoms, 96 k-points, 350-point k-mesh for the density and further k-points of its own for the field's response): 79 s on 16 vCPUs (AMD EPYC).", "Together these used 36 vCPU-minutes."]}}